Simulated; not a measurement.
{"title": "Electromigration: the electrons' wind on dissolved Ir as it jumps into a vacancy of Cu", "method": "Plane-wave PAW DFT, at 570 eV with a Fermi–Dirac smearing of 0.1 eV and no spin–orbit coupling, in a cell of 64 sites at the cold lattice. r²SCAN relaxed this named jump's ends, from shaken starts, and its path, by a nudged elastic band of five images, and searched its start and top for lower electronic states. Other routes through the crystal weren't searched here. On a spline through that band, and with no further relaxation, 11 images (half of them by symmetry) gave self-consistent Hamiltonians on 5×5×5 k-points, which the program projected on s, p and d orbitals on 2×2×2. The highest energy is that of a parabola through the top three. The wind is from our own script, and not from that program. It sets each Hamiltonian into the infinite crystal, solves for the scattered waves at the Fermi level (broadened by 0.06 eV) to all orders, fills them as a current would with one relaxation time for all, and sums their work on the atom and its yielding neighbours. Between images it interpolates the Hamiltonians by a cubic, and takes more points of that wherever the force peaks. PBEsol, RPBE and LAK take the same path, scaled to each one's own volume of the crystal, and start from the same spin state. This is a jump in the bulk, whereas atoms in a thin line mostly move along its boundaries and faces. LAK's energies aren't given.", "our tests": "From cells of 64 sites to ones of 108 or 125, r²SCAN's K changed by 1 to 11% for the own atoms of Al, Cu and Mo, by 9 µΩ·cm (over half of a value near zero) for Rh's, and by 40% for Ni in NiAl. From about 100 sites to twice as many, it changed by 7% for that jump and by 4% for one of Al in CuAl2. Twice as many images changed it by 2% or less for Mn in Cu and Nb in Al3Nb, by 3 and 12 µΩ·cm (17% and nearly all, of values near zero) for Ir in IrAl and Rh in RhSi, and by 6 to 48% for Co in Cu, Rh, Ir, W and Co2Si, whose electronic state seems to switch on the way. A band of 11 images changed it by at most 5% in five crooked jumps, and twice the broadening raised Mo's by 11%. On unrelaxed jumps in PBEsol, a rough second route through the program's own linear response gave the force at the top within about 15% in Cu and Al and 35% in Mo. The single relaxation time is untested, and matters most where electrons and holes nearly cancel.", "lab check": "This method missed its lab check. Against 14 firmly measured effective charges times resistivities, nearly all in noble or simple metals, the main method had the wrong sign in 1 (sodium, whose cold cell distorted), and erred by a factor of 1.7 on average, with a wrong sign counted as tenfold. Against 14 less certain ones it had the wrong sign in 4, and the factor was 3.3. In transition metals its sign was wrong in 3 of 4. Most measurements include the direct force, and laboratories differ severalfold. We found none for Ru, Mo, Rh, Ir, W or a compound.", "host": {"formula": "Cu", "structure": "fcc", "space group": "Fm-3m (225)", "a, b and c in r²SCAN, Å": [3.576, 3.576, 3.576]}, "jump": {"sites": "from the Cu site to another", "length, Å": 2.53, "in units of a, b and c": [0.0, 0.5, 0.5]}, "result": {"about": "K is the current's work over the whole jump, divided by the jump's length, the charge e and the current density. It's negative where the atom is pushed along the electrons' flow, towards the anode, and K over the metal's resistivity is the wind's part of this jump's effective charge Z*. The field's direct force isn't in it. An element's measured Z* combines all the jumps that carry it through the crystal, and a solute's also has the flow of vacancies around it.", "the wind's coefficient K, in µΩ·cm, for a current along the jump": {"r²SCAN": -491, "PBEsol": -490, "RPBE": -503, "LAK": -513}, "K with the Fermi level 0.05 eV lower and higher, in r²SCAN": [-502, -481], "direction": "As calculated, with the current along the jump, the wind pushes it along the electrons' flow in each method, and their range is 5% of their mean.", "the size of its mean force at 10 MA/cm², in r²SCAN, eV/µm": 0.49, "the highest energy over the start, with no current, eV": {"r²SCAN": 1.35, "PBEsol": 1.33, "RPBE": 1.24}, "rates": {"about": "The common logarithm of (kT/h) exp(−E/kT), per second, for this jump once the vacancy is there, with the highest energy as E. The prefactor is assumed, so it may be a power of ten or two off. In our tests, larger cells changed such barriers by up to 7%, or by up to about 2.5 powers of ten at 105 °C.", "105 °C": {"r²SCAN": -5.1, "PBEsol": -4.8, "RPBE": -3.6}, "400 °C": {"r²SCAN": 3.0, "PBEsol": 3.2, "RPBE": 3.9}}}, "along the path, in r²SCAN": {"the atom's progress along the jump at each image, Å": [0.04, 0.19, 0.39, 0.67, 0.97, 1.26, 1.56, 1.86, 2.14, 2.34, 2.49], "energy at each image, eV": [0.0, 0.08, 0.3, 0.72, 1.16, 1.35, 1.16, 0.72, 0.3, 0.08, 0.0], "K in each stretch between images, µΩ·cm": [-356, -395, -464, -564, -647, -648, -564, -463, -395, -356], "its nearest atoms in r²SCAN, Å": {"at the start": ["1 Cu at 2.52", "3 Cu at 2.53", "2 Cu at 2.55", "2 Cu at 2.57", "3 Cu at 2.58"], "at the top": ["4 Cu at 2.42", "4 Cu at 2.72"]}, "the whole defect's resistivity, µΩ·cm per at.%": {"by our script, with Ziman's formula, along the jump": {"at the start": 7.29, "at the middle image": 10.8}, "at the start, as a mean over directions": {"by that formula": 6.99, "by the program's own solver, in r²SCAN": 6.93}}}, "series": ["The electrons' wind on dissolved Ir in conductors for wiring", "The electrons' wind on atoms that jump 2.53 Å into a vacancy of Cu"], "structures, in r²SCAN": {"crystal": {"primitive vectors, Å": [[0.0, 1.7879, 1.7879], [1.7879, 0.0, 1.7879], [1.7879, 1.7879, 0.0]], "atoms, Å": ["Cu 0 0 0"], "supercell, in primitive vectors": [[4, 0, 0], [0, 4, 0], [0, 0, 4]]}, "the jump's two sites, Å": [[0.0, 0.0, 0.0], [0.0, 1.7879, 1.7879]], "the atom and its nearest at the start, from its first site": ["Ir 0 0.03 0.03", "Cu 1.794 1.807 0.02", "Cu 1.794 0.02 1.806", "Cu -1.795 1.808 0.021", "Cu -1.796 0.022 1.807", "Cu -0.001 -1.791 1.811", "Cu 0 1.811 -1.792", "Cu 0 -1.786 -1.785", "Cu -1.809 0.006 -1.803", "Cu -1.808 -1.805 0.006", "Cu 1.809 0.005 -1.805", "Cu 1.808 -1.805 0.005", "Cu -0.001 0.027 3.555", "Cu 0 3.557 0.024", "Cu -3.585 0.002 0.003", "Cu 3.585 0.002 0.002", "Cu 0.001 0.005 -3.581", "Cu 0 -3.582 0.006"], "the atom and its nearest at the top, from its first site": ["Ir 0 0.894 0.894", "Cu 2.02 1.839 -0.051", "Cu 2.019 -0.05 1.841", "Cu -2.02 -0.052 1.839", "Cu -2.02 1.838 -0.053", "Cu 0.001 1.753 -1.682", "Cu -0.001 0.035 3.47", "Cu 0.001 -1.683 1.756", "Cu -0.001 3.471 0.031", "Cu -1.755 -1.718 0.022", "Cu 1.755 3.506 1.765", "Cu -1.757 0.021 -1.719", "Cu 1.757 1.766 3.507", "Cu -1.756 3.506 1.766", "Cu 1.756 -1.719 0.022", "Cu -1.757 1.767 3.507", "Cu 1.757 0.021 -1.719", "Cu 0 3.536 3.536", "Cu 0 -1.748 -1.748"]}, "run_times": ["r²SCAN relaxation of the perfect crystal (1 atoms): 4 s on 8 vCPUs (AMD EPYC).", "r²SCAN relaxations and nudged elastic band in the DFT code (63 atoms): 1,746 s on 16 vCPUs (AMD EPYC).", "r²SCAN single points along a jump, with their models in local orbitals, in the DFT code (63 atoms): 1,043 s on 16 vCPUs (Intel Xeon 6975P-C).", "PBEsol stresses of the perfect crystal, for its volume, in the DFT code (1 atoms): 5 s on 8 vCPUs (AMD EPYC).", "PBEsol single points along a jump, with their models in local orbitals, in the DFT code (63 atoms): 1,755 s on 16 vCPUs (Intel Xeon).", "RPBE stresses of the perfect crystal, for its volume, in the DFT code (1 atoms): 6 s on 8 vCPUs (AMD EPYC).", "RPBE single points along a jump, with their models in local orbitals, in the DFT code (63 atoms): 1,517 s on 16 vCPUs (Intel Xeon Platinum 8259CL).", "LAK stresses of the perfect crystal, for its volume, in the DFT code (1 atoms): 6 s on 8 vCPUs (AMD EPYC).", "LAK single points along a jump, with their models in local orbitals, in the DFT code (63 atoms): 909 s on 16 vCPUs (Intel Xeon 6975P-C).", "r²SCAN residual resistivity in the DFT code (63 atoms): 115 s on 16 vCPUs (AMD EPYC)."]}